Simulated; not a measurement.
{"fragment": "MoO2(C2H5)F", "formula": "MoC2H5O2F", "face": "Mo(110)", "about": "Part of a network of reactions for the thermal atomic layer deposition of Mo on itself. The slab was cut from the crystal at rev-vdW-DF2's lattice (a = 3.149 Å), and is 6.7 Å thick, with its lowest 50% of atoms held. In rev-vdW-DF2's tests of this slab with Cl, CO and an adatom, a finer k-mesh than the energies' moved an energy of adsorption by up to 0.03 eV (1.5%), a wider cell (where the site was the same) by 0.02 eV (0.8%), and more held layers by 0.02 eV (0.9%), where the percentages are of those energies' mean size. ", "method": "Plane-wave PAW DFT. rev-vdW-DF2 made the structures and vibrations, from starts that learned potentials proposed, and r²SCAN+rVV10, optB88-vdW and RPBE are single points on those structures. optB88-vdW is close kin to rev-vdW-DF2, so their agreement shows little, and RPBE has no dispersion, so it binds large fragments too weakly. A star marks what is adsorbed. Each fragment is alone in its cell on a clean face, where a film that grows is crowded and rough. Energies are electronic, with no zero-point energy unless they say so. The slab is Mo64, with its lowest 32 atoms held, in a cell of 1.12 nm² by 25 Å, with a dipole correction. Its k-mesh is 2×2 shifted for structures and 3×3 for energies, which are extrapolated from a Gaussian smearing of 0.2 eV. Each energy had a search for lower electronic states. rev-vdW-DF2's also tested for a magnet, and the other methods have spin only where it found one. Free molecules and solids were relaxed in rev-vdW-DF2 too, in cells and meshes of their own, and each method has one cutoff for them and the slab. Atoms count as bonded within 1.22 times the sum of their covalent radii plus 0.1 Å, and hollows of different stacking aren't told apart. Wavenumbers are with the slab held still, so by the reduced mass the stretch of a bond to one of its atoms is too low, by up to about half where that atom is much the lighter.", "search": "The learned potential PET-MAD relaxed 112 starts, which were made by docking it at random sites. It then tried 96 changes to the lowest. Another learned potential relaxed 144 more starts. DFT relaxed 5 of the proposed structures.", "known_errors": ["Against 9 binding energies of H, O and small molecules on Ru, Rh and Ir, derived from measurements, the mean absolute error was 0.33 eV (29% of the mean size) in rev-vdW-DF2, 0.49 (43%) in r²SCAN+rVV10, 0.33 (29%) in optB88-vdW and 0.29 (25%) in RPBE. In rev-vdW-DF2, all of them were too strong. RPBE's error is mostly that of NH₃ and two alkanes, which it binds too weakly or not at all. In rev-vdW-DF2, 7 differences between them of over 0.2 eV (0.61 on average) were 25% off, and 100% had the right sign. So rev-vdW-DF2 missed our pass mark (0.2 eV and 25%, with differences under 50% off and 85% right in sign). Trends between faces are barely tested. No measured case had a halogen, a precursor or a large ligand, or was on Mo or a compound.", "In all 26 whole reactions that were checked against tabulated enthalpies (of metal halides, carbonyls and RuO₄), all four methods put the way from the gaseous precursor to the film too far uphill, by a mean 1.6 to 1.9 eV a molecule (47% to 57% of the mean size). Their spread doesn't show this error, and how it's shared among the steps is unknown.", "A random 75 early fragments were searched again, about three times as hard and from another seed. In rev-vdW-DF2 that found a state over 0.1 eV lower (3% of a mean formation energy) in 6 of them, by at most 0.8 eV. The larger ones among them had had about 50 to 65 starts on PET-MAD, where later ones have 112."], "first_starts_that_became_something_else_on_PET-MAD": {"MoO(C2H5)F* + O*": 18, "MoO2(C2H5)* + F*": 5, "MoO2F* + C2H5*": 2}, "formation_energy_eV": {"reaction": "Mo(solid) + 2 CH4(g) + HF(g) + 2 H2O(g) → MoO2(C2H5)F* + 4 H2(g)", "rev-vdW-DF2": -2.54, "r²SCAN+rVV10": -2.73, "optB88-vdW": -2.84, "RPBE": -0.67, "range": "2.17 eV, 99% of their mean size (0.30 eV without RPBE)", "signs": "agree"}, "in_rev-vdW-DF2": {"bonded": "Mo to 4 Mo; C to 1 Mo; H to 1 Mo; O to 3 Mo (×2)", "bonds_to_the_slab_Å": {"Mo1–Mo(s)": [2.54, 2.57, 2.8, 3.08], "C2–Mo(s)": [2.59], "H3–Mo(s)": [2.07], "O10–Mo(s)": [2.09, 2.1, 2.11], "O11–Mo(s)": [2.09, 2.12, 2.16]}, "own_bonds_Å": {"Mo1–C2": 2.16, "C2–H3": 1.16, "C2–C5": 1.52, "Mo1–F9": 1.9, "Mo1–O10": 2.35, "Mo1–O11": 2.09}, "bader_charge_e": -2.06, "bader_charges_e": {"Mo1": 1.2, "C2": -0.35, "C5": 0.03, "F9": -0.65, "O10": -1.11, "O11": -1.11}, "work_function_eV": {"clean": 4.84, "with_it": 4.79}, "d_band_centre_of_the_bonded_atoms_when_clean_eV": -0.21, "largest_move_of_a_slab_atom_Å": 0.22, "wavenumbers_cm-1": "71 85 94 127 146 174 185 204 259 278 306 335 347 434 450 460 470 544 600 856 959 1005 1130 1217 1339 1349 1379 1421 2286 2743 2844 2940 3002", "poses_and_their_eV_above_it_on_the_structures_mesh": [["Mo to 4 Mo; C to 1 Mo; H to 1 Mo; O to 3 Mo (×2)", 0.0], ["Mo to 4 Mo; C to 2 Mo; H to 1 Mo; O to 3 Mo (×2)", 0.0], ["Mo to 4 Mo; C to 1 Mo; H to 1 Mo; O to 2 Mo; O to 3 Mo", 0.06], ["Mo to 4 Mo; C to 1 Mo; H to 1 Mo; O to 3 Mo (×2)", 0.08]], "structure_Å": "Mo1 0.00 0.00 1.99; C2 -2.01 0.37 2.67; H3 -2.72 1.06 2.06; H4 -1.75 1.08 3.49; C5 -2.86 -0.78 3.19; H6 -3.79 -0.45 3.67; H7 -3.15 -1.49 2.38; H8 -2.28 -1.39 3.91; F9 0.40 -1.20 3.41; O10 2.25 0.16 1.35; O11 -0.24 1.98 1.37; Mo(s) 1.94 -1.50 0.12; Mo(s) 1.03 1.14 -0.07; Mo(s) -0.80 -1.44 0.06; Mo(s) -1.84 1.11 0.20; Mo(s) 3.70 1.04 0.10; Mo(s) 0.02 3.64 0.08"}, "doubts": ["Some of these results are doubtful; see the notes after them."], "notes_on_the_results": {"doubts": ["In DFT 1 of its 5 starts didn't stay whole, and the lowest of those became MoO(C2H5)F* + O*, so this minimum may be a high and short-lived one, whose energy is no guide to how strongly the face binds it."]}, "run_times": ["a search for a fragment's poses with the learned potential PET-MAD (75 atoms): 495 s on 16 vCPUs (AMD EPYC).", "relaxations with a learned potential, and not DFT (75 atoms): 23 s on one shared H100.", "rev-vdW-DF2 relaxation of a slab, 6 runs (64 to 75 atoms): 29 to 463 s each on 16 vCPUs (AMD EPYC, Intel Xeon).", "rev-vdW-DF2 single point on a slab, with a search for lower electronic states, 4 runs (64 to 75 atoms): 20 to 881 s each on 16 vCPUs (AMD EPYC, Intel Xeon).", "r²SCAN+rVV10 single point on a slab, with a search for lower electronic states, 2 runs (64 to 75 atoms): 166 to 343 s each on 16 vCPUs (AMD EPYC, Intel Xeon).", "optB88-vdW single point on a slab, with a search for lower electronic states, 2 runs (64 to 75 atoms): 41 to 109 s each on 16 vCPUs (AMD EPYC, Intel Xeon).", "RPBE single point on a slab, with a search for lower electronic states, 2 runs (64 to 75 atoms): 45 to 52 s each on 16 vCPUs (AMD EPYC).", "rev-vdW-DF2 force constants of an adsorbate by finite differences in the DFT code, 2 runs (75 atoms): 528 to 1,722 s each on 16 vCPUs (AMD EPYC, Intel Xeon)."]}